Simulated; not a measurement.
{"formula": "La3OS3", "space_group": "Pnma", "property": "refractive index and optical absorption", "method": {"name": "r²SCAN by independent particles, moved to HSE06's gap, without excitons, local fields, phonons or spin–orbit coupling", "program": "dft", "known_error": "We have no test on magnets, and in our tests on 54 other crystals with direct gaps over 1.2 eV, it missed the refractive index measured below the gap by 3% on average."}, "notes": ["In a magnet one shift for all transitions is crude, and those within an ion's own shell, which colour many such crystals, are missing. r²SCAN misplaces the f levels of La, so the transitions from or to them are unreliable.", "The onsets share the error of HSE06's gap. We have no test on such magnets, and in our tests on 44 magnetic insulators of 3d metals HSE06 missed the measured gap by 0.7 eV on average.", "Coordinates of k are in the reciprocal axes of the conventional cell.", "The remaining notes are on the crystal's structure and ground state.", "r²SCAN can choose the wrong magnetic order, or give one to a crystal that really has none."], "caution": "Some of these results are doubtful; see the notes after them.", "values": {"refractive_index_at_long_wavelengths": 4.2, "electronic_permittivity": 17.6, "refractive_index_at_589_nm": 1.94, "refractive_index_at_589_nm_by_polarisation": {"along a": 2.09, "along b": 1.93, "along c": 1.8}, "birefringence_at_long_wavelengths": 0.584, "birefringence_at_589_nm": 0.294, "abbe_number": null, "onset_of_direct_absorption_at_1_per_μm_eV": 0.42, "onset_above_band_gap_eV": 0.23, "onset_of_direct_absorption_at_10_per_μm_eV": 0.45, "direct_absorption_at_589_nm_per_μm": 6.9, "efficiency_of_an_ideal_solar_cell_0.5_μm_thick_by_direct_absorption_percent": 1.1}, "structure": {"cell": {"a": 11.89, "b": 4.118, "c": 13.247}, "sites": [["La", "4c", 0.033, 0.25, 0.1556], ["La", "4c", 0.1078, 0.25, 0.6097], ["La", "4c", 0.2435, 0.25, 0.8727], ["O", "4c", 0.0515, 0.25, 0.8035], ["S", "4c", 0.068, 0.25, 0.3878], ["S", "4c", 0.2708, 0.25, 0.216], ["S", "4c", 0.3529, 0.25, 0.5077]], "relaxed_in": "r²SCAN", "starting_structure": "a calculated one from the Alexandria database"}, "ground_state": {"method": "r²SCAN", "program": "dft", "energy_above_hull_meV_per_atom": 25, "magnetic_order": "antiferromagnetic"}, "notes_on_the_results": {"notes": ["Every transition is moved up by 0.13 eV, which makes the least direct gap 0.42 eV, as in HSE06. The band gap in HSE06 is 0.19 eV, and without phonons nothing is absorbed between the two.", "The transition across r²SCAN's least direct gap, at a point near k = (0.46, 0, 0.49), is weak: its Kane energy 2|p|²/m is 0.39 eV, as a mean over polarisations (0.43 along a, 0.00 along b and 0.76 along c). Several states lie at each end, and the Kane energy is summed over those at one end. No transition at that point up to 3.0 eV higher has a mean Kane energy of 1 eV. But absorption is strong just above that gap, so the transition across the least direct gap doesn't describe the edge.", "Some polarisation reaches 1 per μm at 0.42 eV, and at 0.54 eV all of them do, a spread of 0.12 eV. By axis, it is first reached at 0.42 eV along a, 0.54 eV along b and 0.42 eV along c.", "Up to 7 eV, the mean ε₂, smoothed by 0.1 eV, has a peak of 14 at 0.5 eV.", "Light of 589 nm lies above the direct gap, so the index there is the real part of a complex one, which we haven't tested and which can change fast with the wavelength. The mean index rises by 0.5794 from 656 to 486 nm, for an Abbe number of 1.6, which doesn't count, since the crystal absorbs at or near those wavelengths.", "Sunlight (AM1.5G) offers 69.0 mA/cm² above the band gap of 0.19 eV, of which a film 500 nm thick on a mirror, with no reflection at its front, absorbs 66.8 by direct transitions. With only the radiative loss of a perfect absorber with that gap, a film's efficiency would be 1.1%.", "The remaining notes are on the crystal's structure and ground state.", "In r²SCAN, a gap as narrow as this crystal's is often half the real one, or less."]}, "run_times": {"this_property": ["HSE06 single point with band energies, 7 runs (28 atoms, 12 k-points, spin-polarised): from 3.2 min (bands at 8 k-points) to 7.5 min (bands at 15 k-points) on 32 vCPUs (Intel Xeon), summing to 45 min.", "r²SCAN single point with independent-particle optics (28 atoms, 72 k-points, 378 bands, k·p interpolation between the k-points, spin-polarised): 6.4 min on 16 vCPUs (Intel Xeon).", "r²SCAN single point with independent-particle optics (28 atoms, 72 k-points, 1 k-point for the optics, 179 empty bands, spin-polarised): 4.3 min on 16 vCPUs (Intel Xeon).", "Together these used 27 vCPU-hours."]}}